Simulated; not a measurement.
{"formula": "CeCdTl", "space_group": "P6_3/mmc", "property": "Bader charges", "method": {"name": "r²SCAN, with Bader's analysis of the density", "program": "our DFT code", "known_error": "In our tests on over 100 crystals, our DFT code's and VASP's mean charges of an element differed by 0.01 e in the median, and by about 0.3 e at most, in perchlorates, where our DFT code's match a calculation with all the electrons."}, "notes": ["A Bader charge is not an oxidation state: in a salt it's usually smaller, and in an alloy it also counts how the atoms share the space.", "Our own script averages the atoms' charges, and gives any maximum of the density on a bond between two like atoms of a non-metal or metalloid to those atoms.", "Electrons between the atoms, as in an electride, count as an atom's unless the density has a maximum there.", "The values leave out spin–orbit coupling.", "The remaining notes are on the crystal's structure and ground state.", "r²SCAN leaves the 4f electron of trivalent Ce at the Fermi level, which can make an insulator a metal. A partly filled 4f shell has several states in r²SCAN, and a calculation can end in one that is up to 0.1 eV per atom above the lowest.", "r²SCAN can give a metal moments that are too large, or that the real one lacks, and can choose the wrong order."], "structure": {"cell": {"a": 5.023, "c": 7.497}, "sites": [["Ce", "2a", 0, 0, 0], ["Cd", "2c", "1/3", "2/3", 0.25], ["Tl", "2d", "1/3", "2/3", 0.75]], "relaxed_in": "r²SCAN", "starting_structure": "a calculated one from the Materials Project"}, "values": {"mean_charges_e": {"Ce": 1.28, "Cd": -0.34, "Tl": -0.94}, "mean_basin_volumes_Å3": {"Ce": 24.6, "Cd": 25.4, "Tl": 31.9}}, "ground_state": {"method": "r²SCAN", "program": "our DFT code", "energy_above_hull_meV_per_atom": 45, "magnetic_order": "antiferromagnetic"}, "notes_on_the_results": {"notes": ["The remaining notes are on the crystal's structure and ground state.", "The crystal lies 45 meV per atom above another structure of this formula, one from OQMD in space group P6_3mc."]}, "run_times": {"this_property": ["Our DFT code, r²SCAN single point with Bader charges (12 atoms, 504 k-points, spin-polarised): 1.8 min on 16 vCPUs (AMD EPYC)."]}}